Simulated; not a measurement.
{"formula": "Ti8ON7", "space_group": "Fm-3m", "property": "thermal expansion", "method": {"name": "the quasi-harmonic approximation to first order (Grüneisen's relation), by finite displacements in r²SCAN", "program": "The DFT code for the forces and stresses, with our own scripts for the phonons and their sums", "known_error": "In our test of r²SCAN on 24 metals, mostly elements, the mean coefficient near 300 K was typically 10% from the measured one, and nine in ten were within 27%."}, "notes": ["The phonons are frozen waves at one special wavevector, in a supercell of 32 atoms, with the crystal pulled and pushed by up to 0.8%.", "The modes and the stiffness are kept as at 0 K, so above 300 K a real crystal's coefficient usually rises further than these do.", "The full quasi-harmonic approximation, which lets the crystal soften as it swells and here, as a simplification, takes each frequency as a straight line in the strain, is no surer than the first order.", "The middle third of the modes may mix unlike ones, so its mean frequency may be that of none of them.", "In our test, a finer set of wavevectors typically moved the Grüneisen parameter of a group of modes by under 0.1, but by up to 0.4, and its mean frequency by up to 6%.", "The listed modes are at the volume of 0 K, and their Grüneisen parameters are for pressure from all sides. A single mode's is less sure than a group's, above all at a low frequency.", "Left out are defects, melting and other changes of phase, and any anharmonicity beyond the modes' shift with strain.", "A mean coefficient is over the directions, and at one temperature unless a range is named. The bulk moduli are Reuss's bound. Those at 0 and 300 K are the static lattice's at those temperatures' volumes, so they have only the softening that comes from swelling. The modes are grouped by frequency, and their Grüneisen parameters are weighted by heat capacity. Those, the thermal pressures and any compliances are at the volume of 0 K with zero-point motion, and the mean coefficient is the thermal pressure over three times the modulus there."], "structure": {"cell": {"a": 8.483}, "sites": [["Ti", "8c", 0.25, 0.25, 0.25], ["Ti", "24e", 0.2612, 0, 0], ["O", "4a", 0, 0, 0], ["N", "4b", 0.5, 0.5, 0.5], ["N", "24d", 0, 0.25, 0.25]], "relaxed_in": "r²SCAN", "starting_structure": "an ordered model of a disordered alloy, made by putting other elements into a structure from the Materials Project or the Crystallography Open Database and relaxing it with the learned potential PET-OMat"}, "values": {"mean_linear_expansion_at_300_K_1e-6_per_K": 6.5, "mean_linear_expansion_by_temperature_1e-6_per_K": {"100 K": 2.0, "200 K": 4.9, "300 K": 6.5, "400 K": 7.4, "500 K": 7.9, "700 K": 8.3, "1000 K": 8.6, "1300 K": 8.8}, "mean_linear_expansion_from_300_to_1000_K_1e-6_per_K": 8.1, "fully_quasi_harmonic_expansion_at_300_K_1e-6_per_K": 6.7, "electrons_part_of_expansion_1e-6_per_K": 0.1, "mean_gruneisen_parameter_at_300_K": 1.66, "mean_frequency_by_third_of_the_modes_cm-1": {"lowest": 216, "middle": 380, "highest": 575}, "gruneisen_parameter_by_third_of_the_modes": {"lowest": 1.8, "middle": 1.6, "highest": 1.6}, "part_of_mean_expansion_by_third_of_the_modes_1e-6_per_K": {"lowest": 2.9, "middle": 2.0, "highest": 1.6}, "thermal_pressure_at_300_K_MPa_per_K": 5.4, "zero_point_swelling_percent_of_volume": 0.72, "volume_at_300_K_Å3_per_atom": 9.63, "density_at_300_K_g_per_cm3": 5.35, "static_bulk_modulus_GPa": 282, "bulk_modulus_at_0_K_GPa": 275, "bulk_modulus_at_300_K_GPa": 272, "heat_capacity_at_constant_pressure_at_300_K_J_per_K_mol_atoms": 19.0, "specific_heat_at_300_K_J_per_g_K": 0.61, "electrons_part_of_heat_capacity_J_per_K_mol_atoms": 0.3, "calculated_wavevectors": [{"at": "L", "modes_as_cm-1_and_gruneisen_parameter": [[161, 2.3], [161, 2.3], [180, 2.06], [180, 2.06], [221, 1.9], [221, 1.9], [225, 1.5], [229, 2.25], [233, 1.93], [234, 1.65], [234, 1.65], [234, 1.27], [234, 1.27], [234, 1.7], [241, 1.56], [241, 1.56], [277, 1.29], [282, 1.18], [296, 1.17], [296, 1.17], [304, 1.17], [304, 1.17], [312, 0.82], [319, 0.61], [394, 2.42], [394, 2.42], [400, 2.58], [493, 1.97], [495, 1.96], [495, 1.96], [511, 1.81], [511, 1.81], [520, 1.73], [534, 1.83], [534, 1.83], [538, 1.74], [538, 1.74], [554, 1.7], [565, 1.73], [565, 1.58], [567, 1.71], [567, 1.71], [569, 1.7], [569, 1.7], [586, 1.56], [663, 1.17], [663, 1.17], [665, 1.17]]}]}, "ground_state": {"method": "r²SCAN", "program": "dft", "energy_above_hull_meV_per_atom": 2, "magnetic_order": "none"}, "notes_on_the_results": {"notes": ["The wavevectors were chosen by the learned potentials PET-OMAD and PET-MAD, which give 6.4 and 7.6 × 10⁻⁶/K for the mean coefficient, on structures that the potentials relaxed and DFT didn't. In our tests such a set typically missed a denser one's mean coefficient by 1%, and one time in ten by 4%.", "No mode at these wavevectors has a negative Grüneisen parameter.", "In DFT the crystal has no imaginary mode at the wavevectors that were calculated for these numbers, near the volume that zero-point motion gives it. The electrons are smeared by 0.25 eV, which can hide an instability that comes from states near the Fermi level. The crystal is stable throughout the zone in the learned potentials PET-OMAD, PET-MAD and PET-OMat, on structures that the potentials relaxed and DFT didn't.", "A separate calculation of its harmonic spectrum, by frozen waves, found no imaginary mode at its own wavevectors."]}, "run_times": {"this_property": ["The learned potential PET-OMAD, relaxation, and quasi-harmonic phonons in supercells (16-atom unit cell): 72 s on 4 vCPUs (AMD EPYC).", "The learned potential PET-MAD, relaxation, and quasi-harmonic phonons in supercells (16-atom unit cell): 86 s on 4 vCPUs (AMD EPYC).", "The learned potential PET-OMat, relaxation, and quasi-harmonic phonons in supercells (16-atom unit cell): 72 s on 4 vCPUs (AMD EPYC).", "r²SCAN single point, 8 runs (16 atoms, 7×7×7 k-mesh): 11 to 17 s each on 4 vCPUs (AMD EPYC), summing to 1.9 min.", "r²SCAN single point, 12 runs (32 atoms, 108 k-points): 37 to 58 s each on 16 vCPUs (AMD EPYC), summing to 9.5 min.", "Together these used 2.9 vCPU-hours."]}}